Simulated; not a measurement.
{"formula": "Be2CoCl6", "space_group": "C2/c", "property": "electric field gradients and quadrupole couplings", "method": {"name": "r²SCAN+U (U = 2.3 eV on Co)", "program": "dft", "known_error": "In our tests on 74 crystals, none a known magnet or with a U, 83 quadrupole couplings lay typically 10% from the measured ones, but small ones can be far off, and in four salts with nearly degenerate d orbitals Fe's Mössbauer splittings were mostly 1.6 to 3 times too large."}, "notes": ["The gradients are for atoms at rest. Vzz is the tensor's principal value of largest size. A coupling is the size of eQVzz/h, for the isotope's tabulated quadrupole moment Q (Stone, IAEA, INDC(NDS)-0833, 2021). A site's number counts its element's sites in the structure's order.", "The gradients are those of the magnetic state, whose order, uneven filling of the orbitals or slight distortion can give a site a gradient or an asymmetry that the structure's symmetry forbids. Where it makes a site's atoms differ, the largest is given. An NQR line leaves out the hyperfine field of that order, which would split it.", "The remaining notes are on the crystal's structure and ground state.", "In our tests on five chlorides and bromides, the gap in r²SCAN with a U was up to 1.5 eV too narrow.", "r²SCAN+U can choose the wrong magnetic order, or give one to a crystal that really has none."], "caution": "Some of these results are doubtful; see the notes after them.", "structure": {"cell": {"a": 12.386, "b": 12.6, "c": 5.792, "beta": 114.19}, "sites": [["Be", "8f", 0.2207, 0.0774, 0.3277], ["Co", "4e", 0, 0.2875, 0.25], ["Cl", "8f", 0.1071, 0.3926, 0.5915], ["Cl", "8f", 0.1196, 0.1958, 0.1069], ["Cl", "8f", 0.1806, 0.0639, 0.6335]], "relaxed_in": "r²SCAN+U (U = 2.3 eV on Co)", "starting_structure": "a calculated one from the Alexandria database"}, "values": {"sites": {"Be": {"Vzz_1e21_V_per_m2": 0.072, "asymmetry": 0.83, "isotope": "9Be", "quadrupole_coupling_size_MHz": 0.092, "highest_NQR_line_MHz": 0.051}, "Co": {"Vzz_1e21_V_per_m2": 1.01, "asymmetry": 0.52, "isotope": "59Co", "quadrupole_coupling_size_MHz": 10.2, "highest_NQR_line_MHz": 2.13}, "Cl1": {"Vzz_1e21_V_per_m2": 11.6, "asymmetry": 0.8, "Vzz_axis": "at 31° to its shortest bond (to Be)", "isotope": "35Cl", "quadrupole_coupling_size_MHz": 22.9, "highest_NQR_line_MHz": 12.6}, "Cl2": {"Vzz_1e21_V_per_m2": 11.4, "asymmetry": 0.79, "Vzz_axis": "at 33° to its shortest bond (to Be)", "isotope": "35Cl", "quadrupole_coupling_size_MHz": 22.5, "highest_NQR_line_MHz": 12.4}, "Cl3": {"Vzz_1e21_V_per_m2": 11.5, "asymmetry": 0.8, "Vzz_axis": "at 31° to its shortest bond (to Be)", "isotope": "35Cl", "quadrupole_coupling_size_MHz": 22.7, "highest_NQR_line_MHz": 12.5}}}, "ground_state": {"method": "r²SCAN+U", "program": "dft", "energy_above_hull_meV_per_atom": 32, "magnetic_order": "antiferromagnetic"}, "notes_on_the_results": {"notes": ["By Löwdin's projections, Cl1's p orbital along the axis of Vzz holds 1.70 electrons, and the two across it 1.88 each on average; Cl2's p orbital along the axis of Vzz holds 1.70 electrons, and the two across it 1.88 each on average; Cl3's p orbital along the axis of Vzz holds 1.60 electrons, and the two across it 1.86 each on average. These counts move charge from anions to cations, so they compare only between sites with like neighbours, and to about 0.03 electron. In our tests such counts followed large changes of a gradient, but not always those of about 10%.", "Where the asymmetry is near 1, Vzz's sign and axis say little.", "The remaining notes are on the crystal's structure and ground state.", "The electrons with a U may settle in several states, and this is the lowest that a search found in this cell."]}, "run_times": {"this_property": ["r²SCAN+U single point with electric field gradients (18 atoms, 90 k-points, spin-polarised): 22 s on 16 vCPUs (AMD EPYC).", "r²SCAN+U single point (18 atoms, 90 k-points, spin-polarised): 26 s on 16 vCPUs (AMD EPYC).", "Together these used 13 vCPU-minutes."]}}